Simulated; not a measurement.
{"formula": "V4As3", "space_group": "Cmcm", "property": "orbital make-up of the electronic states", "method": {"name": "r²SCAN, with Löwdin's projections of the states", "program": "our DFT code", "known_error": "In our tests on 61 crystals, our DFT code and VASP agreed within 0.05 eV on a centre and 1 point on a share nine times in ten, but another choice of orbitals often changes a share by 10 to 60% of itself, and typically moves a centre by 0.1 eV, or by 0.3 for an early metal's d and 0.7 for a metal's p."}, "notes": ["Our DFT code projects the states on free atoms' orbitals, made orthogonal by Löwdin's method, and our own script averages over energy, so counts and shares are approximate.", "A shell's centre is the mean energy of the middle 80% of its filled states, over all its element's atoms, and its marks are the means around their 10% and 90% points. Its count includes its share of the bonds, so a formally empty shell has one too.", "Energies are from the Fermi level, and states are counted down to −17 eV. A shell may have gaps between its marks, so its centre is a mean and needn't be a level. Weight in a distant band can pull a mark far out, and the centre too.", "Densities of states are of both spins, and are converged to about 5%, except beside narrow peaks and in dips. Those at the Fermi level are averaged over about 0.1 eV, so beside a steep edge they take in its tail.", "The rest of the states lies in shells that aren't named, such as most elements' outer s, or in no orbital, as between the atoms. Most metals' empty p shells aren't projected on, so their neighbours' counts and shares take in part of that weight.", "The remaining notes are on the crystal's structure and ground state.", "A real form can lie above another if it is made at high pressure or temperature. DFT can also misrank two forms, as r²SCAN puts rutile above anatase, and hcp Co above bcc.", "r²SCAN can give a metal moments that are too large, or that the real one lacks, and can choose the wrong order."], "caution": "The crystal's structure or ground state is in some doubt; see the notes after the results.", "values": {"filled_shells": {"V 3d": {"electrons_per_atom": 4.0, "centre_eV": -1.98, "lower_mark_eV": -5.0, "upper_mark_eV": -0.5}, "As 4s": {"electrons_per_atom": 1.6, "centre_eV": -11.94, "lower_mark_eV": -13.0, "upper_mark_eV": -9.4}, "As 4p": {"electrons_per_atom": 3.8, "centre_eV": -4.11, "lower_mark_eV": -6.1, "upper_mark_eV": -2.1}}, "states_at_the_fermi_level_per_eV_per_atom": 0.51, "mean_states_per_eV_per_atom_in_ranges_from_the_fermi_level": {"−1.5 to 0 eV": 0.78, "−0.3 to 0 eV": 0.5, "0 to 0.3 eV": 0.5, "0 to 1.5 eV": 0.87}, "shares_at_the_fermi_level_percent": {"V 3d": 88, "As 4p": 8, "As 4s": 1, "the rest": 4}, "states_at_the_fermi_level_per_eV_per_atom_of_its_element": {"V 3d": 0.78, "As 4s": 0.007, "As 4p": 0.097}}, "structure": {"cell": {"a": 3.369, "b": 13.831, "c": 18.453}, "sites": [["V", "4a", 0, 0, 0], ["V", "4c", 0, 0.0587, 0.25], ["V", "8f", 0, 0.2634, 0.164], ["V", "8f", 0, 0.3397, 0.5292], ["V", "8f", 0, 0.464, 0.1149], ["As", "4c", 0, 0.4197, 0.25], ["As", "4c", 0, 0.6965, 0.25], ["As", "8f", 0, 0.096, 0.1181], ["As", "8f", 0, 0.163, 0.5758]], "relaxed_in": "r²SCAN", "starting_structure": "a calculated one from the Materials Project"}, "ground_state": {"method": "r²SCAN", "program": "our DFT code", "energy_above_hull_meV_per_atom": 23, "magnetic_order": "antiferromagnetic"}, "notes_on_the_results": {"notes": ["Within 1.5 eV of the Fermi level the density of states, per eV and atom and averaged over about 0.1 eV, is highest (1.27) at −1.45 eV. It stays above half of that from −1.83 to −0.48 eV, which reaches beyond those 1.5 eV. Within 1.5 eV of the Fermi level it is lowest (0.46) at −0.30 eV.", "The remaining notes are on the crystal's structure and ground state.", "The crystal lies 23 meV per atom above another structure of this formula, a measured one (COD 1527137) in space group C2/m."]}, "run_times": {"this_property": ["Our DFT code, r²SCAN single point with density of states (56 atoms, 99 k-points, 380-point k-mesh for the density of states, spin-polarised): 23 min on 16 vCPUs (AMD EPYC)."]}}